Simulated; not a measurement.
{"formula": "K3Er3NpS8", "space_group": "R-3m", "property": "relaxed structure and formation energy", "method": {"name": "r²SCAN+rVV10", "program": "Our DFT code, and our DFT code for spin–orbit coupling", "known_error": "On compounds of Pa to Cm in our tests, with or without rVV10, it missed over 50 measured formation enthalpies by 0.07 to 0.08 eV per atom and 147 volumes by 2.2% on average."}, "notes": ["A learned potential took the relaxation's first steps, and DFT finished it. No distortion of lower symmetry was looked for, except any that an order of spins or orbitals brings, so the crystal may be unstable against one.", "The values with spin–orbit coupling rest on a further run, with no atom moved and the spins started along c. All the others leave it out. With Pa to Cm we haven't tested the coupling's effect on the formation energy against measurement, and it can differ much between functionals and between programs.", "The hull is built from a list of measured and predicted phases of these elements, in the same method. Most of those were relaxed by a learned potential and then loosely by DFT, which in a few left the potential's cell as it was.", "A label such as S1 counts that element's sites, in the structure's order.", "Our list of phases has no other structure of this formula, so none was compared.", "Er is calculated as trivalent, with its 4f electrons held in the core, so their moment and levels are left out. Its PAW file is pslibrary's, regenerated with an added f projector that was set by agreement with VASP.", "A partly filled 5f shell has several states in r²SCAN, and a calculation can end in one that is up to 0.1 eV per atom above the lowest, with another gap and another ranking of the magnetic orders.", "The moments on neptunium are the spins alone, without the orbital moment, which opposes the spin and is usually as large or larger. The real moments on neptunium, and their order, may be quite different, or they may vanish.", "Neptunium has no stable isotope, so this crystal is radioactive.", "With spin–orbit coupling a gap in r²SCAN+rVV10 is usually too narrow, so it needn't be nearer the real one than the gap without.", "r²SCAN+rVV10 can choose the wrong magnetic order, or give one to a crystal that really has none."], "structure": {"cell": {"a": 7.929, "c": 22.033}, "sites": [["K", "9d", 0.5, 0, 0.5], ["Er", "9e", 0.5, 0, 0], ["Np", "3a", 0, 0, 0], ["S", "6c", 0, 0, 0.2665], ["S", "18h", 0.1659, 0.8341, 0.0662]], "relaxed_in": "r²SCAN+rVV10", "before_relaxation": {"source": "a calculated one from the Alexandria database", "space_group": "R-3m", "cell": {"a": 7.998, "c": 22.422}, "sites": [["K", "9d", 0.5, 0, 0.5], ["Er", "9e", 0.5, 0, 0], ["Np", "3a", 0, 0, 0], ["S", "6c", 0, 0, 0.2672], ["S", "18h", 0.1651, 0.8349, 0.0649]]}}, "values": {"formation_energy_eV_per_atom": -2.121, "energy_above_hull_meV_per_atom": 11, "band_gap_eV": 1.51, "gap_is_direct": false, "least_direct_gap_eV": 1.62, "density_g_per_cm3": 4.62, "volume_Å3_per_atom": 26.66, "magnetic_order_without_4f_moments": "antiferromagnetic", "kind_of_order_is_decided_in_this_method": true, "net_moment_without_4f_moments_μB_per_formula_unit": 0.0, "formation_energy_with_spin_orbit_eV_per_atom": -2.119, "band_gap_with_spin_orbit_eV": 1.34, "dimensions_of_bonding": 3, "is_polar": false, "nearest_neighbours_Å": {"Np–S": 2.71, "Er–S": 2.72, "K–S": 3.17}, "neighbours": {"K": "6 S (2 at 3.17 and 4 at 3.18 Å) [KS₆ octahedron, angles 77 to 103°]", "Er": "6 S at 2.72 Å [ErS₆ octahedron, angles 86 to 94°]", "Np": "6 S at 2.71 Å [NpS₆ octahedron, angles 86 to 94°]", "S1": "3 Er at 2.72 Å and 3 K at 3.17 Å", "S2": "1 Np at 2.71 Å, 2 Er at 2.72 Å and 2 K at 3.18 Å"}, "shortest_distances_of_other_pairs_Å": {"K–K": 3.96, "Er–Er": 3.96, "Er–Np": 3.96}, "lowest_mixture_of_other_formulas": [{"formula": "KErS2", "space_group": "R-3m", "share_of_atoms": 0.759, "formation_energy_eV_per_atom": -2.202, "structure_is_from": "the Materials Project"}, {"formula": "Np3S5", "space_group": "Pnma", "share_of_atoms": 0.123, "formation_energy_eV_per_atom": -2.07, "structure_is_from": "the Materials Project"}, {"formula": "KNp2S6", "space_group": "Immm", "share_of_atoms": 0.092, "formation_energy_eV_per_atom": -1.556, "structure_is_by_analogy": true}, {"formula": "Er2S3", "space_group": "Pnma", "share_of_atoms": 0.026, "formation_energy_eV_per_atom": -2.415, "structure_is_from": "the Materials Project"}], "energy_above_that_mixture_meV_per_atom": 11}, "notes_on_the_results": {"notes": ["Through its 6 S, Er shares edges with 4 Er and 2 Np. Through its 6 S, Np shares edges with 6 Er. That count leaves out K.", "The formation energy is relative to bcc K, hcp Er (with weak ferromagnetic 5d moments in r²SCAN+rVV10; another order or stacking of that metal may lie slightly lower), α-Np and orthorhombic S₈.", "Formation energies here have false steps from one lanthanide to the next. The energy above the hull mostly cancels these steps. These calculations overstate the lanthanides' contraction. In our r²SCAN tests against measured cells, insulators' volumes were typically 2% too large with Pr or Nd and 1 to 2% too small with Dy to Tm, against 0.5% too large with Y, La or Lu.", "Its gap is called direct or indirect in the zone of the magnetic cell, which is twice as large as the crystal's primitive cell and folds its bands. r²SCAN puts the filled 5f levels of neptunium too high and the empty ones too low, so the real gap may be much wider than r²SCAN's.", "The earlier builds can't add it with PAW files that hold 4f electrons in the core. The runs started from the ground state's moments, but not from its filling of the f orbitals, and may have ended in another. The two runs' gaps are 1.42 eV with the coupling and 1.59 eV without it, and the gap that is given adds that change to the ground state's own. The run with the coupling was started afresh, and also from the state without it. The starts ended within 0.1 meV per atom of each other, and the first is given."]}, "run_times": {"relaxation_and_ground_state": ["The learned potential PET-OMat, first guess at the structure, which DFT may not use (15 atoms): 7 s on 4 vCPUs (Intel Xeon).", "Our DFT code, r²SCAN+rVV10 single point, 2 runs (15 atoms, spin-polarised): 43 s (50 k-points, light settings) and 49 s (25 k-points) on 4 vCPUs (Intel Xeon).", "Our DFT code, r²SCAN+rVV10 single point, 11 runs (spin-polarised): from 15 s (15 atoms, 98 k-points, light settings) to 8.5 min (15 atoms, 105 k-points) on 16 vCPUs, summing to 23 min.", "Our DFT code, r²SCAN+rVV10 relaxation, 3 runs (spin-polarised): from 2.2 min (15 atoms, 100 k-points, 6 steps) to 4.2 min (30 atoms, 15 k-points, 4 steps) on 16 vCPUs, summing to 8.7 min.", "Our DFT code, r²SCAN+rVV10 single point with band energies, 2 runs (30 atoms, 64 k-points, spin-polarised): 4.9 min (bands at 49 k-points) and 5.2 min (bands at 50 k-points) on 16 vCPUs (Intel Xeon).", "Our DFT code, r²SCAN+rVV10 single point with band energies (30 atoms, 15 k-points, bands at 10 k-points, spin-polarised): 31 s on 16 vCPUs (Intel Xeon).", "Our DFT code, r²SCAN+rVV10+SOC single point with band energies, 2 runs (30 atoms, 15 k-points, bands at 10 k-points, with a search for the band edges over many further k-points): 2.3 min and 8.8 min (after an SCF without the coupling) on 16 vCPUs (Intel Xeon).", "Together these used 14 vCPU-hours."]}}